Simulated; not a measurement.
{"formula": "Na3LiTi2Se6", "space_group": "C2/m", "property": "refractive index and optical absorption", "method": {"name": "r²SCAN by independent particles, moved to HSE06's gap, without excitons, local fields, phonons or spin–orbit coupling", "program": "dft", "known_error": "In our tests on 54 crystals with direct gaps over 1.2 eV, it missed the refractive index measured below the gap by 3% on average, while Abbe numbers were about a quarter too high, and absorption near the edge was often only half the measured."}, "notes": ["The onsets share the error of HSE06's gap. In our tests on 150 semiconductors to which it gave 1 to 4 eV, HSE06 missed the measured gap by 0.3 eV on average, and was up to about 1 eV too narrow in ionic ones."], "caution": "Some of these results are doubtful; see the notes after them.", "values": {"refractive_index_at_long_wavelengths": 2.99, "electronic_permittivity": 8.93, "refractive_index_at_589_nm": 2.82, "refractive_index_at_589_nm_by_polarisation": {"at 3° from a": 2.63, "along b": 2.76, "nearly perpendicular to the ab plane": 3.32}, "birefringence_at_long_wavelengths": 0.474, "birefringence_at_589_nm": 0.687, "abbe_number": null, "onset_of_direct_absorption_at_1_per_μm_eV": 1.68, "onset_above_band_gap_eV": 0.32, "onset_of_direct_absorption_at_10_per_μm_eV": 1.79, "direct_absorption_at_589_nm_per_μm": 39, "efficiency_of_an_ideal_solar_cell_0.5_μm_thick_by_direct_absorption_percent": 22.7}, "structure": {"cell": {"a": 6.621, "b": 11.491, "c": 7.153, "beta": 108.08}, "sites": [["Na", "2a", 0, 0, 0], ["Na", "4g", 0, 0.341, 0], ["Li", "2d", 0, 0.5, 0.5], ["Ti", "4h", 0, 0.1688, 0.5], ["Se", "4i", 0.2165, 0, 0.71], ["Se", "8j", 0.2486, 0.3226, 0.7127]], "relaxed_in": "r²SCAN", "starting_structure": "a calculated one from the Alexandria database"}, "ground_state": {"method": "r²SCAN", "program": "dft", "energy_above_hull_meV_per_atom": 0, "magnetic_order": "none"}, "notes_on_the_results": {"notes": ["Every transition is moved up by 0.64 eV, which makes the least direct gap 1.64 eV, as in HSE06. The band gap in HSE06 is 1.36 eV, and without phonons nothing is absorbed between the two.", "The transition across r²SCAN's least direct gap, at Γ, is forbidden or nearly so: its Kane energy 2|p|²/m is under 0.01 eV. The first transition at that point whose mean Kane energy is 1 eV or more lies 0.13 eV higher.", "Some polarisation reaches 1 per μm at 1.66 eV, and at 1.87 eV all of them do, a spread of 0.21 eV. The first polarisation lies at 4° from a and the last perpendicular to the ab plane, 86° apart.", "Up to 9 eV, the mean ε₂, smoothed by 0.1 eV, has peaks of 13 at 2.0 eV, 7.8 at 2.7 eV and 10 at 4.2 eV.", "Light of 589 nm lies above the direct gap, so the index there is the real part of a complex one, which we haven't tested and which can change fast with the wavelength. The mean index doesn't rise from 656 nm to 486, where it is 4.58 and 3.16, so it has no Abbe number.", "Sunlight (AM1.5G) offers 34.3 mA/cm² above the band gap of 1.36 eV, of which a film 500 nm thick on a mirror, with no reflection at its front, absorbs 23.3 by direct transitions. With only the radiative loss of a perfect absorber with that gap, a film's efficiency would be 22.7%.", "Spin–orbit coupling, which is left out, narrows the least direct gap by 0.13 eV, and may move the onsets by as much.", "The remaining notes are on the crystal's structure and ground state.", "At its size, the gap in r²SCAN is typically 20 to 40% too narrow, by our tests, and can be under half the real one."]}, "run_times": {"this_property": ["HSE06 single point with band energies (12 atoms, 4×4×4 k-mesh, bands at 3 k-points): 15 s on 16 vCPUs (AMD EPYC).", "r²SCAN single point with independent-particle optics (12 atoms, 135 k-points, 135 bands, k·p interpolation between the k-points): 2.1 min on 4 vCPUs (Intel Xeon).", "r²SCAN single point with independent-particle optics (12 atoms, 135 k-points, 1 k-point for the optics, 28 empty bands): 38 s on 4 vCPUs (Intel Xeon).", "Together these used 15 vCPU-minutes."]}}